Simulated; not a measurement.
{"formula": "Ga2AlAsTe3", "space_group": "Cm", "property": "Seebeck coefficient against doping and temperature", "of": {"carriers": "holes"}, "method": {"name": "Boltzmann equation at a constant relaxation time, on HSE06's bands with spin–orbit coupling, as our own script fitted them to its levels and r²SCAN's", "program": "The DFT code and BoltzTraP2 26.3.1", "known_error": "In our tests on 16 doped crystals with gaps under 1 eV in r²SCAN, it missed 66 measured coefficients by 20 μV/K in the median, and nine in ten by under 70."}, "notes": ["BoltzTraP2 interpolated the bands from 543 k-points that symmetry leaves distinct, and misses further points near the edges by about 1 meV.", "Each mass is that of one parabolic band with as many holes and the same conductivity or Seebeck coefficient. Those are of the holes alone, and count the undoped crystal's own among them.", "While one sign of carrier conducts, the coefficient depends on how the relaxation time changes with energy, and not on its length. The second set of values has scattering in proportion to the density of states, which in doped crystals missed measurements by more, nearly always falling short, and sometimes had the wrong sign.", "The highest power factor is sought among the dopings of 10¹⁷ to 10²¹ per cm³ that give the coefficient the carriers' own sign, and leave the Fermi level within 0.5 eV of the gap.", "Doping only moves the Fermi level in the static crystal's bands, which is crude at 10²¹ per cm³. Phonon drag and polarons are left out, and whether the crystal can be so doped or so heated isn't calculated."], "caution": "Some of these results are doubtful; see the notes after them.", "values": {"net_doping_per_cm3": [1e+18, 1e+19, 1e+20, 1e+21], "seebeck_coefficient_microvolt_per_K": {"300 K": [463, 274, 123, 25], "600 K": [574, 380, 195, 48], "900 K": [163, 419, 239, 67]}, "seebeck_coefficient_with_scattering_by_density_of_states_microvolt_per_K": {"300 K": [363, 179, 61, 21], "600 K": [486, 296, 131, 38], "900 K": [10, 347, 184, 56]}, "seebeck_coefficient_by_axis_microvolt_per_K": {"best conducting": {"300 K": [468, 278, 126, 28], "600 K": [580, 385, 200, 52], "900 K": [381, 432, 244, 72]}, "second": {"300 K": [452, 262, 110, 7], "600 K": [549, 358, 173, 17], "900 K": [-201, 370, 210, 32]}, "third": {"300 K": [420, 234, 104, 27], "600 K": [533, 362, 192, 43], "900 K": [-420, 320, 240, 63]}}, "conductivity_over_relaxation_time_1e18_per_ohm_m_s": {"300 K": [0.066, 0.64, 5.5, 35], "600 K": [0.053, 0.52, 4.8, 34], "900 K": [0.093, 0.46, 4.3, 32]}, "conductivity_over_relaxation_time_by_axis_1e18_per_ohm_m_s": {"best conducting": {"300 K": [0.15, 1.5, 13, 91], "600 K": [0.13, 1.2, 12, 87], "900 K": [0.18, 1.1, 11, 83]}, "second": {"300 K": [0.041, 0.39, 3.0, 12], "600 K": [0.028, 0.28, 2.4, 11], "900 K": [0.074, 0.22, 2.0, 10]}, "third": {"300 K": [0.0056, 0.051, 0.31, 2.5], "600 K": [0.0035, 0.033, 0.28, 2.3], "900 K": [0.022, 0.031, 0.26, 2.0]}}, "undoped_seebeck_coefficient_microvolt_per_K": {"600 K": -249, "900 K": -193}, "undoped_seebeck_coefficient_with_scattering_by_density_of_states_microvolt_per_K": {"600 K": -422, "900 K": -265}, "undoped_seebeck_coefficient_by_axis_microvolt_per_K": {"best conducting": {"600 K": 146, "900 K": 90}, "second": {"600 K": -580, "900 K": -461}, "third": {"600 K": -710, "900 K": -520}}, "undoped_conductivity_over_relaxation_time_1e18_per_ohm_m_s": {"600 K": 0.004, "900 K": 0.093}, "undoped_conductivity_over_relaxation_time_by_axis_1e18_per_ohm_m_s": {"best conducting": {"600 K": 0.0058, "900 K": 0.14}, "second": {"600 K": 0.0045, "900 K": 0.1}, "third": {"600 K": 0.0018, "900 K": 0.036}}, "undoped_carriers_of_each_sign_per_cm3": {"600 K": 2.6e+16, "900 K": 7.1e+17}, "fermi_level_below_the_valence_band_top_eV": {"300 K": [-0.07, 0.0, 0.08, 0.31], "600 K": [-0.21, -0.09, 0.05, 0.31], "900 K": [-0.35, -0.19, 0.0, 0.3]}, "conductivity_mass_in_electron_masses": {"300 K": [0.42, 0.44, 0.52, 0.81], "600 K": [0.54, 0.54, 0.58, 0.84], "900 K": [0.62, 0.63, 0.66, 0.89]}, "seebeck_mass_in_electron_masses": {"300 K": [0.79, 0.82, 1.0, 0.84], "600 K": [0.95, 0.96, 0.99, 0.81], "900 K": [0.95, 0.96, 0.96, 0.77]}, "highest_power_factor_over_relaxation_time_1e10_W_per_m_K2_s": {"300 K": 8.2, "600 K": 19, "900 K": 28}, "doping_at_that_power_factor_per_cm3": {"300 K": 1e+20, "600 K": 2e+20, "900 K": 2e+20}, "seebeck_coefficient_at_that_power_factor_microvolt_per_K": {"300 K": 123, "600 K": 154, "900 K": 169}, "gap_of_these_bands_eV": 0.75}, "structure": {"cell": {"a": 13.682, "b": 4.105, "c": 7.17, "beta": 99.07}, "sites": [["Ga", "2a", 0, 0, 0], ["Ga", "2a", 0.2523, 0, 0.7583], ["Al", "2a", 0.4989, 0, 0.5317], ["As", "2a", 0.0681, 0, 0.7024], ["Te", "2a", 0.311, 0, 0.4396], ["Te", "2a", 0.5772, 0, 0.2088], ["Te", "2a", 0.8075, 0, 0.9878]], "relaxed_in": "r²SCAN+rVV10", "starting_structure": "a calculated one, made by putting other elements into a structure from the Materials Project or the Crystallography Open Database and relaxing it with the learned potential PET-OMat"}, "ground_state": {"method": "r²SCAN+rVV10", "program": "dft", "energy_above_hull_meV_per_atom": 23, "magnetic_order": "none"}, "notes_on_the_results": {"notes": ["The bands are r²SCAN's, corrected by a fit to HSE06's own levels at 55 k-points. Near the edges the fit misses a point that is left out of it by about 2 meV, on average.", "The bands have a gap of 0.75 eV, against a gap of 0.42 eV in r²SCAN with spin–orbit coupling. HSE06 was made self-consistent on a thin k-mesh, which can widen a narrow gap by about 0.05 eV.", "Within 0.3 eV of their top, the valence bands have maxima at Γ (one valley).", "The undoped crystal's own electrons and holes change the coefficient by 10 μV/K or more up to 10¹⁹ per cm³ at 900 K, and the second set's often at heavier doping and lower temperature too. Those values hang on the gap, and on giving electrons and holes the same relaxation time.", "The undoped values hang on the gap, and the coefficient above all on the assumption that electrons and holes have the same relaxation time. At 600 K they hold only for a perfect crystal, since a real one's defects can outnumber so few carriers. At 300 K the gap is too wide for the sums to give them.", "The values without an axis are for grains of all orientations side by side. In so low a symmetry the axes are the conductivity's principal ones, which are found anew at each doping and temperature. It can conduct under 5% as well along the third as it does at best, so the coefficient there is of little use, and a few carriers of the other sign can set it.", "The remaining notes are on the crystal's structure and ground state.", "In r²SCAN+rVV10, a gap as narrow as this crystal's is often half the real one, or less."]}, "run_times": {"this_property": ["r²SCAN single point, 2 runs (7 atoms): 10 s (60 k-points) and 20 s (192 k-points) on 4 vCPUs (Intel Xeon 6975P-C).", "r²SCAN single point with band energies, 2 runs (7 atoms, 128 k-points): 17 s (bands at 38 k-points) and 35 s (bands at 180 k-points) on 4 vCPUs.", "r²SCAN+SOC single point with band energies, 8 runs (7 atoms, 96 k-points): from 8 s (bands at 7 k-points) to 46 s (bands at 87 k-points) on 16 vCPUs, summing to 4.1 min.", "Gaussian-process model of a hybrid's correction to the bands, 3 runs: 2 to 4 s each on 4 vCPUs (Intel Xeon), summing to 9 s.", "HSE06+SOC single point with band energies, 2 runs (7 atoms, 16 k-points, light settings): 3.6 min (bands at 28 k-points) and 3.8 min (bands at 20 k-points) on 16 vCPUs (Intel Xeon).", "BoltzTraP2, band interpolation and Boltzmann transport (7 atoms, 12 bands, 543 irreducible k-points): 26 s on 4 vCPUs (Intel Xeon).", "BoltzTraP2, band interpolation and search for valleys (7 atoms, 12 bands, 543 irreducible k-points): 22 s on 4 vCPUs (Intel Xeon).", "Together these used 3.2 vCPU-hours."]}}